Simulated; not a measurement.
{"formula": "Sc3RuC4", "space_group": "Immm", "property": "Raman spectrum", "method": {"name": "harmonic modes at Γ, from force constants by perturbation theory in r²SCAN", "program": "The DFT code, with our own scripts for the modes and their symmetries", "known_error": "In our tests on 8 metals, half of 23 measured Raman lines were met within 2.1%, but three were 13 to 15% off."}, "notes": ["Only a few kinds of bond are examined in naming a mode's motion, so it may also stretch others.", "The lines' areas aren't calculated.", "The k-points can move a metal's low modes far: in our tests a denser mesh raised one by half in one metal, and made a large imaginary one real in another.", "Wavevectors q are in the reciprocal axes of the conventional cell."], "caution": "Some of these results are doubtful; see the notes after them.", "values": {"lines_allowed_by_symmetry": 9, "strongest_line_cm-1": null, "strongest_line_percent_of_area": null, "strongest_line_efficiency_1e-9_per_cm_per_sr": null, "total_efficiency_1e-9_per_cm_per_sr": null, "lines": [{"frequency_cm-1": 226, "symmetry": "B2g", "kinetic_energy_and_motion": "Sc 93%"}, {"frequency_cm-1": 295, "symmetry": "B3g", "kinetic_energy_and_motion": "Sc 87%"}, {"frequency_cm-1": 301, "symmetry": "Ag", "kinetic_energy_and_motion": "Sc 98%"}, {"frequency_cm-1": 362, "symmetry": "B2g", "kinetic_energy_and_motion": "C 93%; shifts C₂ groups"}, {"frequency_cm-1": 422, "symmetry": "B3g", "kinetic_energy_and_motion": "C 88%; shifts C₂ groups"}, {"frequency_cm-1": 512, "symmetry": "B1g", "kinetic_energy_and_motion": "C 100%; turns C₂ groups"}, {"frequency_cm-1": 520, "symmetry": "Ag", "kinetic_energy_and_motion": "C 98%; shifts C₂ groups"}, {"frequency_cm-1": 606, "symmetry": "B3g", "kinetic_energy_and_motion": "C 99%; turns C₂ groups"}, {"frequency_cm-1": 1145, "symmetry": "Ag", "kinetic_energy_and_motion": "C 100%; stretches C–C"}], "optical_modes_by_where_symmetry_allows_them": {"Raman": "3Ag + B1g + 2B2g + 3B3g", "infrared": "4B1u + 4B2u + 3B3u", "neither Raman nor infrared": "Au"}}, "structure": {"cell": {"a": 3.311, "b": 4.495, "c": 12.366}, "sites": [["Sc", "2a", 0, 0, 0], ["Sc", "4j", 0.5, 0, 0.3105], ["Ru", "2c", 0.5, 0.5, 0], ["C", "8l", 0, 0.3416, 0.3705]], "relaxed_in": "r²SCAN", "starting_structure": "a measured one from the Crystallography Open Database"}, "ground_state": {"method": "r²SCAN", "program": "dft", "energy_above_hull_meV_per_atom": 0, "magnetic_order": "none"}, "notes_on_the_results": {"notes": ["In r²SCAN the crystal has no gap, so any laser would be in resonance.", "Its harmonic spectrum, by frozen waves, has a mode of 137i cm⁻¹ at q = (1/2, 0, 1/2), so the crystal may distort at 0 K, and all of this is for the undistorted structure."]}, "run_times": {"this_property": ["r²SCAN DFPT Γ-point phonons with their ground state (8 atoms, 960 k-points): 11 min on 16 vCPUs (AMD EPYC)."]}}